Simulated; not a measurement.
{"formula": "Ni2IrCu2Zn2", "space_group": "C2/m", "property": "orbital make-up of the electronic states", "method": {"name": "r²SCAN, with Löwdin's projections of the states", "program": "our DFT code", "known_error": "In our tests on 61 crystals, our DFT code and VASP agreed within 0.05 eV on a centre and 1 point on a share nine times in ten, but another choice of orbitals often changes a share by 10 to 60% of itself, and typically moves a centre by 0.1 eV, or by 0.3 for an early metal's d and 0.7 for a metal's p."}, "notes": ["Our DFT code projects the states on free atoms' orbitals, made orthogonal by Löwdin's method, and our own script averages over energy, so counts and shares are approximate.", "A shell's centre is the mean energy of the middle 80% of its filled states, over all its element's atoms, and its marks are the means around their 10% and 90% points. Its count includes its share of the bonds, so a formally empty shell has one too.", "In our tests against measurement (in arXiv:1505.05245 and arXiv:2007.11150), r²SCAN put the d states of Zn and Cd 1.6 to 3.2 eV too high.", "Energies are from the Fermi level, and states are counted down to −12 eV, or −17 for Zn 3d. A shell may have gaps between its marks, so its centre is a mean and needn't be a level. Weight in a distant band can pull a mark far out, and the centre too.", "Densities of states are of both spins, and are converged to about 5%, except beside narrow peaks and in dips. Those at the Fermi level are averaged over about 0.1 eV, so beside a steep edge they take in its tail.", "The rest of the states lies in shells that aren't named, such as most elements' outer s, or in no orbital, as between the atoms. Most metals' empty p shells aren't projected on, so their neighbours' counts and shares take in part of that weight.", "These states are calculated without spin–orbit coupling, which would split Ir 5d."], "values": {"filled_shells": {"Ni 3d": {"electrons_per_atom": 8.9, "centre_eV": -1.81, "lower_mark_eV": -3.9, "upper_mark_eV": -0.6}, "Ir 5d": {"electrons_per_atom": 8.4, "centre_eV": -3.01, "lower_mark_eV": -5.6, "upper_mark_eV": -0.5}, "Cu 3d": {"electrons_per_atom": 9.8, "centre_eV": -3.19, "lower_mark_eV": -4.4, "upper_mark_eV": -1.9}, "Zn 3d": {"electrons_per_atom": 10.0, "centre_eV": -7.6, "lower_mark_eV": -7.9, "upper_mark_eV": -6.8}}, "states_at_the_fermi_level_per_eV_per_atom": 0.51, "mean_states_per_eV_per_atom_in_ranges_from_the_fermi_level": {"−1.5 to 0 eV": 1.2, "−0.3 to 0 eV": 0.69, "0 to 0.3 eV": 0.52, "0 to 1.5 eV": 0.41}, "shares_at_the_fermi_level_percent": {"Ni 3d": 44, "Ir 5d": 26, "Cu 3d": 6, "Zn 3d": 1, "the rest": 23}, "states_at_the_fermi_level_per_eV_per_atom_of_its_element": {"Ni 3d": 0.78, "Ir 5d": 0.94, "Cu 3d": 0.11, "Zn 3d": 0.013}}, "structure": {"cell": {"a": 8.036, "b": 3.69, "c": 5.758, "beta": 98.16}, "sites": [["Ni", "4i", 0.2832, 0, 0.8563], ["Ir", "2a", 0, 0, 0], ["Cu", "4i", 0.1453, 0, 0.433], ["Zn", "4i", 0.425, 0, 0.2803]], "relaxed_in": "r²SCAN", "starting_structure": "a calculated one from the Alexandria database"}, "ground_state": {"method": "r²SCAN", "program": "our DFT code", "energy_above_hull_meV_per_atom": 67, "magnetic_order": "none"}, "notes_on_the_results": {"notes": ["Within 1.5 eV of the Fermi level the density of states, per eV and atom and averaged over about 0.1 eV, is highest (1.92) at −1.25 eV. Within 1.5 eV of the Fermi level it is lowest (0.28) at the upper end of that range."]}, "run_times": {"this_property": ["Our DFT code, r²SCAN single point with density of states (7 atoms, 726 k-points, 4,800-point k-mesh for the density of states): 49 s on 16 vCPUs (Intel Xeon)."]}}